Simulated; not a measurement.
{"material": "amorphous SiO₂/largely crystalline HfO₂ with an oxide layer of Zr, at 10.9×10¹⁴ cations/cm²", "family": "thinner and thicker dipole layers between amorphous silica and largely crystalline hafnia", "design": {"dopant": "Zr", "codopant": null, "share": 50, "cations": 12}, "added_cations_1e14_per_cm2": {"Zr": 10.88}, "method": "Learned potentials made this structure. NEP89 quenched the two films, and PET-MAD relaxed them, and then, with every mass set to 25 u, melted the middle of the stack at 5000 K, held it at 3200 K for 4.5 ps, cooled it to 1400 K in 9 ps and then to 100 K, and relaxed it. r²SCAN at 500 eV (PAW, Γ point, dipole correction) then relaxed it for up to 12 steps, towards 0.12 eV/Å. Atoms tagged 0 stayed where the potentials put them, and those tagged 2 moved as one body. The undoped stacks' and crystalline oxides' values were calculated beforehand in the DFT code, with the same PAW files. A threshold shift is the vacuum step of a blank, which is the same stack with a layer of HfO₂, less this stack's. The blank's layer has as many cations as this one. What HSE06 adds to the blank is taken from a blank with eight. No cell was tested for whether bonds still join the silica to the hafnia.", "check_against_measurements": "At this dose the method failed its check. With La, Al and Y, mean shifts from the blank were 0.37 V off, where predicting no shift gives 0.29, though the three came out in the measured order. From the stack with no layer, which wasn't the check's zero, they were 0.20 V off. The measured values were interpolated or scaled from other doses, and the other elements and quantities are unchecked at this one. No measured shift was compared for Zr.", "limits": "There is no silicon channel, gate metal or fixed charge, and the layer was put at the interface by hand. The potentials have no explicit long-range electrostatics. PET-MAD's energies favour large dipoles more than r²SCAN's do, so it probably exaggerates differences between layers. The slab's free faces can set its gap. The melt's height is fixed by an assumed volume for each oxide, which the added thickness mostly repeats.", "note": "This is one small glass. Its step scatters from glass to glass by 0.6 to 1.2 V, depending on the layer, so only the mean of many is a prediction. A state's shares are as the DFT code divides it among the atoms, and another division would give other shares.", "zero_of_the_shifts": "The blank only adds HfO₂ to HfO₂, which should shift nothing, yet its vacuum step lies 0.41 ± 0.05 V from that of the stack with no layer, for an unknown cause. So the zero of these shifts is unsure by about that much, and those from the blank were mostly more negative than the measured ones. This layer's mean shift is negative from the blank and positive from the stack with no layer, so the calculation doesn't show which way it moves a threshold.", "threshold_shift_of_all_cells_V": {"mean": -0.118, "standard_error": 0.066, "cells": 128, "mean_from_the_stack_with_no_layer": 0.292}, "r2SCAN": {"vacuum_step_hafnia_less_silica_eV": -1.415, "slab_gap_eV": 3.48, "highest_filled_state_shares": {"Si": 0.0, "O": 0.94, "Hf": 0.05, "Zr": 0.01}, "lowest_empty_state_shares": {"Si": 0.0, "O": 0.47, "Hf": 0.52, "Zr": 0.01}, "threshold_shift_V": 0.773, "largest_force_left_eV_per_angstrom": 0.081, "dopants": {"Zr": {"effective_coordination_number": 5.39, "oxygen_bond_angstrom": 2.095, "share_of_its_oxygens_on_Si": 0.3, "share_of_its_oxygens_on_Hf": 0.61}}, "Si_O_Si_bridges": 41, "oxygens_on_one_Si": 14, "O_O_bonds": 0}, "structure_from_the_learned_potentials": {"cell_angstrom": [10.5, 10.5, 31.0], "elements": "Si Si O O Si O Si O Si Si O O O O O O Si O O Si O O Si O O O O O Si O O O O Si O O Si Si O O Si O Si Si O O Si Si O O O O O O Si O O O O O O O Si O O Si O Si Si O O Si O O O O O O Hf O Hf O O O Hf O O O O O O O Hf O O Hf O O O Hf O Hf Hf Hf Hf O Hf O Hf Hf O Hf O O O O O Hf O O Hf Hf O O Hf Hf O O O O O O O O O Hf Hf O O O Hf O Hf Hf Zr Zr Zr O Zr O O O O O O O Zr O Zr Zr O Zr O O Zr O O Zr O O O O O O O Zr O O Zr O", "tags": "010100001110000111011110010011111110011000011100010101100011100111101110222111122111211111221222111121221221211221212112212121111211122211211112111111111111111111111111111111111111", "positions_angstrom": [[4.026, 0.804, 6.238], [7.696, 5.972, 11.692], [7.85, 9.579, 5.392], [7.773, 6.36, 10.116], [6.425, 9.243, 6.15], [7.815, 1.216, 8.606], [9.622, 6.257, 6.067], [5.628, 2.714, 8.885], [3.038, 7.849, 12.694], [3.089, 2.092, 10.986], [1.223, 5.225, 12.304], [0.784, 2.546, 5.547], [5.471, 4.987, 5.598], [0.204, 5.222, 5.367], [9.85, 6.064, 7.686], [2.295, 7.85, 11.267], [7.13, 2.46, 9.386], [1.941, 9.539, 9.215], [6.724, 6.075, 7.659], [7.006, 5.385, 9.077], [10.481, 4.63, 9.959], [3.698, 3.512, 10.437], [10.397, 4.742, 11.585], [9.876, 7.841, 5.72], [8.093, 5.905, 5.558], [5.688, 3.085, 13.521], [2.8, 4.302, 5.486], [1.184, 4.244, 7.56], [5.331, 8.09, 16.421], [6.989, 2.145, 10.988], [1.255, 6.745, 9.125], [2.209, 1.686, 9.675], [7.02, 4.516, 11.859], [4.641, 3.954, 9.201], [5.528, 5.188, 9.729], [3.598, 0.368, 7.772], [8.024, 10.09, 8.516], [1.376, 8.189, 9.97], [6.827, 6.994, 12.583], [4.524, 2.376, 6.082], [1.084, 0.961, 5.85], [5.212, 10.276, 5.766], [9.383, 9.387, 5.962], [9.289, 9.631, 11.23], [9.238, 5.78, 12.194], [3.57, 0.737, 13.984], [1.238, 4.073, 5.948], [2.177, 0.593, 8.56], [4.113, 4.438, 7.739], [4.238, 1.009, 11.47], [6.049, 7.687, 5.751], [3.75, 6.368, 12.924], [2.629, 0.649, 5.37], [8.173, 9.627, 10.04], [6.852, 2.996, 12.376], [6.734, 9.429, 7.752], [9.28, 9.691, 7.567], [1.032, 0.646, 7.438], [7.798, 3.929, 9.032], [2.014, 2.228, 12.139], [10.469, 8.703, 10.645], [10.432, 10.447, 5.269], [4.257, 4.004, 6.182], [2.783, 3.884, 14.349], [8.804, 10.354, 17.544], [9.555, 1.899, 12.739], [9.658, 0.676, 11.673], [0.467, 5.274, 8.58], [4.513, 0.105, 12.842], [8.634, 9.019, 12.557], [10.44, 1.622, 14.089], [6.55, 6.152, 6.065], [5.538, 9.849, 24.919], [8.004, 8.429, 23.577], [2.989, 9.972, 25.032], [3.905, 8.796, 16.314], [0.198, 5.904, 15.113], [2.13, 10.084, 21.361], [6.833, 3.109, 15.443], [0.012, 10.0, 25.075], [9.84, 1.426, 24.722], [5.388, 8.362, 22.778], [8.157, 6.567, 21.676], [7.993, 7.973, 19.256], [9.607, 4.763, 24.59], [2.582, 6.559, 21.381], [8.775, 3.872, 15.844], [9.93, 10.319, 20.082], [2.151, 3.083, 21.274], [0.16, 4.777, 22.918], [3.1, 6.63, 24.96], [8.028, 4.578, 23.406], [6.263, 2.993, 19.667], [0.604, 3.089, 24.869], [8.473, 6.455, 25.05], [6.76, 10.034, 23.349], [7.839, 4.78, 19.52], [7.602, 2.926, 21.336], [5.243, 4.744, 19.094], [1.307, 6.58, 19.326], [5.568, 1.373, 23.114], [3.838, 8.414, 21.144], [4.243, 8.312, 24.471], [1.933, 3.085, 23.343], [8.732, 1.251, 20.772], [2.756, 8.339, 23.056], [1.645, 10.035, 23.426], [9.96, 2.895, 20.342], [4.295, 1.126, 24.723], [1.269, 3.345, 19.337], [2.702, 4.967, 19.426], [9.665, 8.104, 24.627], [0.413, 6.515, 24.931], [5.336, 5.282, 22.828], [2.834, 4.877, 23.116], [0.106, 5.387, 20.461], [5.821, 1.816, 25.731], [4.029, 5.085, 21.02], [1.66, 1.442, 16.025], [8.691, 3.035, 25.431], [6.969, 6.404, 23.533], [8.951, 8.392, 20.969], [8.079, 0.945, 24.002], [0.364, 4.828, 18.142], [4.363, 5.013, 24.625], [6.61, 6.433, 19.087], [4.762, 3.151, 21.115], [2.777, 3.277, 17.612], [5.159, 6.866, 20.474], [3.52, 3.09, 24.794], [2.72, 8.26, 19.494], [0.299, 8.025, 20.44], [5.735, 7.45, 14.955], [5.592, 6.842, 24.907], [2.773, 1.221, 23.202], [1.727, 6.539, 23.362], [9.05, 4.602, 21.316], [4.67, 10.174, 20.877], [6.052, 4.368, 25.411], [0.238, 1.235, 23.003], [3.273, 1.325, 17.411], [7.882, 10.059, 21.601], [1.283, 9.743, 19.515], [6.881, 2.882, 24.492], [2.124, 2.065, 14.124], [3.64, 1.381, 20.86], [1.883, 5.687, 14.121], [4.727, 1.656, 19.043], [9.069, 4.04, 17.812], [10.19, 2.304, 17.763], [7.356, 1.194, 19.39], [6.064, 10.384, 13.301], [5.383, 6.851, 17.533], [8.383, 6.198, 17.196], [0.346, 8.037, 17.965], [2.061, 7.877, 14.045], [10.068, 0.974, 16.194], [6.515, 9.133, 16.897], [6.809, 0.688, 17.403], [5.036, 5.438, 14.293], [3.536, 5.996, 15.504], [3.755, 5.076, 17.388], [2.332, 6.63, 17.461], [4.102, 9.042, 12.623], [8.726, 5.918, 15.21], [2.123, 1.343, 19.35], [5.186, 4.221, 16.042], [9.031, 8.466, 17.114], [0.247, 8.278, 23.022], [7.039, 2.972, 17.628], [2.134, 10.044, 17.648], [5.086, 1.272, 16.482], [8.409, 7.977, 15.156], [9.974, 3.252, 11.997], [7.064, 5.022, 14.513], [1.929, 8.396, 16.406], [8.05, 2.333, 13.298], [0.08, 9.488, 15.922], [7.071, 8.667, 13.67], [7.872, 1.307, 15.772]]}, "structure_after_r2SCAN": {"cell_angstrom": [10.5, 10.5, 31.0], "elements": "Si Si O O Si O Si O Si Si O O O O O O Si O O Si O O Si O O O O O Si O O O O Si O O Si Si O O Si O Si Si O O Si Si O O O O O O Si O O O O O O O Si O O Si O Si Si O O Si O O O O O O Hf O Hf O O O Hf O O O O O O O Hf O O Hf O O O Hf O Hf Hf Hf Hf O Hf O Hf Hf O Hf O O O O O Hf O O Hf Hf O O Hf Hf O O O O O O O O O Hf Hf O O O Hf O Hf Hf Zr Zr Zr O Zr O O O O O O O Zr O Zr Zr O Zr O O Zr O O Zr O O O O O O O Zr O O Zr O", "tags": "010100001110000111011110010011111110011000011100010101100011100111101110222111122111211111221222111121221221211221212112212121111211122211211112111111111111111111111111111111111111", "positions_angstrom": [[4.026, 0.804, 6.238], [7.881, 5.955, 11.649], [7.85, 9.579, 5.392], [7.881, 6.356, 10.077], [6.425, 9.243, 6.15], [7.815, 1.216, 8.606], [9.622, 6.257, 6.067], [5.628, 2.714, 8.885], [3.285, 7.778, 12.555], [3.198, 2.071, 10.926], [1.413, 5.18, 12.21], [0.784, 2.546, 5.547], [5.471, 4.987, 5.598], [0.204, 5.222, 5.367], [9.85, 6.064, 7.686], [2.428, 7.826, 11.194], [7.143, 2.471, 9.344], [1.968, 9.54, 9.204], [6.724, 6.075, 7.659], [7.055, 5.393, 9.065], [10.503, 4.593, 9.947], [3.76, 3.525, 10.439], [10.55, 4.707, 11.567], [9.876, 7.841, 5.72], [8.093, 5.905, 5.558], [5.832, 3.162, 13.421], [2.8, 4.302, 5.486], [1.184, 4.244, 7.56], [5.551, 8.005, 16.337], [7.062, 2.126, 10.938], [1.29, 6.715, 9.111], [2.255, 1.708, 9.648], [7.234, 4.487, 11.76], [4.675, 3.982, 9.193], [5.586, 5.192, 9.738], [3.598, 0.368, 7.772], [8.024, 10.09, 8.516], [1.451, 8.161, 9.937], [6.961, 6.922, 12.561], [4.524, 2.376, 6.082], [1.084, 0.961, 5.85], [5.212, 10.276, 5.766], [9.383, 9.387, 5.962], [9.378, 9.605, 11.17], [9.418, 5.779, 12.174], [3.739, 0.62, 13.862], [1.238, 4.073, 5.948], [2.177, 0.593, 8.56], [4.113, 4.438, 7.739], [4.354, 0.969, 11.352], [6.049, 7.687, 5.751], [3.994, 6.288, 12.749], [2.629, 0.649, 5.37], [8.221, 9.6, 10.026], [6.988, 2.99, 12.299], [6.734, 9.429, 7.752], [9.28, 9.691, 7.567], [1.032, 0.646, 7.438], [7.821, 3.927, 8.976], [2.147, 2.214, 12.094], [10.547, 8.657, 10.617], [10.432, 10.447, 5.269], [4.257, 4.004, 6.182], [2.548, 3.716, 14.527], [9.039, 10.211, 17.401], [9.678, 1.843, 12.684], [9.747, 0.66, 11.577], [0.467, 5.274, 8.58], [4.695, 0.043, 12.704], [8.79, 8.977, 12.522], [10.563, 1.459, 14.003], [6.55, 6.152, 6.065], [5.905, 9.714, 24.7], [8.371, 8.295, 23.358], [3.355, 9.838, 24.813], [4.124, 8.681, 16.188], [0.56, 6.111, 15.076], [2.545, 9.984, 21.164], [7.177, 3.052, 15.321], [0.378, 9.865, 24.856], [10.207, 1.291, 24.504], [5.763, 8.209, 22.579], [8.416, 6.472, 21.485], [8.357, 7.856, 19.08], [9.974, 4.628, 24.371], [2.964, 6.429, 21.171], [9.159, 3.796, 15.742], [10.328, 10.291, 19.825], [2.443, 2.849, 21.066], [0.526, 4.637, 22.692], [3.466, 6.495, 24.741], [8.395, 4.443, 23.187], [6.626, 2.868, 19.511], [0.97, 2.954, 24.65], [8.84, 6.321, 24.831], [7.126, 9.899, 23.13], [8.145, 4.622, 19.36], [7.946, 2.781, 21.193], [5.585, 4.621, 18.906], [1.643, 6.449, 19.145], [5.935, 1.239, 22.895], [4.223, 8.275, 20.915], [4.61, 8.177, 24.252], [2.3, 2.95, 23.124], [9.132, 1.148, 20.599], [3.123, 8.204, 22.838], [2.011, 9.901, 23.207], [10.301, 2.889, 20.126], [4.662, 0.991, 24.504], [1.687, 3.117, 19.113], [3.011, 4.783, 19.275], [10.032, 7.97, 24.408], [0.78, 6.38, 24.712], [5.704, 5.124, 22.615], [3.2, 4.742, 22.897], [0.22, 5.586, 20.298], [6.188, 1.681, 25.512], [4.436, 4.998, 20.774], [1.891, 1.234, 15.925], [9.057, 2.9, 25.212], [7.336, 6.269, 23.314], [9.336, 8.237, 20.786], [8.446, 0.811, 23.782], [0.721, 4.659, 18.068], [4.729, 4.878, 24.406], [7.007, 6.289, 18.823], [5.08, 3.028, 20.9], [3.166, 3.078, 17.43], [5.542, 6.755, 20.253], [3.886, 2.955, 24.575], [3.102, 8.13, 19.284], [0.705, 8.014, 20.237], [5.966, 7.411, 14.853], [5.958, 6.707, 24.688], [3.14, 1.086, 22.983], [2.093, 6.405, 23.143], [9.376, 4.514, 21.136], [5.098, 10.03, 20.726], [6.418, 4.234, 25.192], [0.578, 1.093, 22.774], [3.581, 1.115, 17.177], [8.306, 9.922, 21.398], [1.66, 9.633, 19.337], [7.247, 2.748, 24.273], [2.212, 1.889, 14.042], [4.043, 1.213, 20.67], [2.162, 5.577, 14.017], [5.177, 1.45, 18.843], [9.434, 3.87, 17.726], [10.524, 2.142, 17.645], [7.762, 1.116, 19.224], [6.254, 10.374, 13.171], [5.642, 6.725, 17.374], [8.606, 6.081, 17.104], [0.632, 7.792, 17.763], [2.387, 7.827, 13.946], [10.292, 0.796, 16.098], [6.713, 9.051, 16.817], [7.059, 0.598, 17.289], [5.458, 5.471, 14.073], [3.873, 5.804, 15.249], [4.089, 4.925, 17.17], [2.676, 6.437, 17.262], [4.371, 8.96, 12.435], [9.087, 5.84, 15.114], [2.574, 1.166, 19.126], [5.579, 4.206, 15.867], [9.313, 8.324, 17.007], [0.6, 8.13, 22.797], [7.368, 2.872, 17.467], [2.363, 9.862, 17.449], [5.385, 1.166, 16.274], [8.599, 7.857, 15.075], [10.13, 3.233, 12.041], [7.462, 4.959, 14.366], [2.14, 8.206, 16.197], [8.169, 2.294, 13.236], [0.31, 9.332, 15.782], [7.236, 8.651, 13.627], [8.147, 1.203, 15.652]]}, "run_times": ["melt and quench of 2 cells with the learned potential PET-MAD, 64 runs (180 atoms): 3,702 to 5,894 s each on 4 vCPUs (AMD EPYC, Intel Xeon).", "r²SCAN relaxation, 128 runs (180 atoms): 91 to 1,520 s each on 16 vCPUs (AMD EPYC, Intel Xeon).", "HSE06 single point, 4 runs (180 atoms): 464 to 622 s each on 16 vCPUs (AMD EPYC)."]}